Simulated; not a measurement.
{"formula": "Rh2Sn", "space_group": "Pnma", "property": "magnetic ordering temperature, exchange couplings and magnons", "method": {"name": "r²SCAN linear response, with a classical Monte Carlo", "program": "The DFT code and UppASD 6.0.2"}, "notes": ["The spins are turned slightly, with all the electrons free to relax, and the energy is mapped on E = −Σ J e·e over pairs of unit vectors, so a positive J favours parallel spins.", "The Curie–Weiss temperature is much rougher than an ordering temperature, and can have the wrong sign where couplings compete.", "A coupling's neighbours are the number of such pairs that an atom of its first site has, on average.", "An element's sites are numbered as they come in the structure.", "The values leave out spin–orbit coupling."], "caution": "Some of these results are doubtful; see the notes after them.", "values": {"curie_temperature_K": 54, "mean_field_temperature_K": 66, "curie_weiss_temperature_K": 66, "model_keeps_the_order": true, "magnon_bandwidth_meV": 278, "spin_wave_stiffness_meV_Å2": 590, "exchange_stiffness_pJ_per_m": 1.6, "mean_spins_with_what_they_induce_μB": {"Rh1": 0.2, "Rh2": 0.13}, "chief_couplings": [{"pair": "Rh1–Rh1", "distance_Å": 2.8, "neighbours": 2, "J_meV": 3.15}, {"pair": "Rh1–Rh1", "distance_Å": 5.08, "neighbours": 4, "J_meV": 0.48}, {"pair": "Rh1–Rh1", "distance_Å": 5.08, "neighbours": 4, "J_meV": -0.02}, {"pair": "Rh1–Rh2", "distance_Å": 2.85, "neighbours": 1, "J_meV": 1.9}, {"pair": "Rh1–Rh2", "distance_Å": 2.92, "neighbours": 2, "J_meV": 1.63}, {"pair": "Rh1–Rh2", "distance_Å": 2.94, "neighbours": 2, "J_meV": 0.83}, {"pair": "Rh1–Rh2", "distance_Å": 3.16, "neighbours": 1, "J_meV": 0.55}, {"pair": "Rh1–Rh2", "distance_Å": 5.31, "neighbours": 1, "J_meV": 0.5}, {"pair": "Rh2–Rh2", "distance_Å": 3.04, "neighbours": 2, "J_meV": 0.68}]}, "structure": {"cell": {"a": 5.544, "b": 4.235, "c": 8.039}, "sites": [["Rh", "4c", 0.0463, 0.25, 0.2245], ["Rh", "4c", 0.1688, 0.25, 0.5694], ["Sn", "4c", 0.1907, 0.25, 0.8988]], "relaxed_in": "r²SCAN", "starting_structure": "a measured one from the Crystallography Open Database"}, "ground_state": {"method": "r²SCAN", "program": "dft", "energy_above_hull_meV_per_atom": 0, "magnetic_order": "ferromagnetic", "kind_of_order_is_decided_in_this_method": false}, "notes_on_the_results": {"notes": ["No d or f shell in it has a moment of over 0.25 μB, so the model takes the atoms with the largest moments for its spins. Such moments needn't act as rigid spins, so its temperatures may be far off.", "In this calculation it is a metal.", "All of one atom's couplings add up to: Rh1 +19.9, Rh2 +13.0 meV. The model fades them out between 12 and 24 Å, and each sum is of the faded ones, though the chief couplings are given whole.", "In the model this order is stable against every small turn, so no spiral, canting or other order lies lower.", "Moments this small change their size as they turn, which the model leaves out, so the temperatures may be wrong by a factor of two or more.", "The magnons are from linear spin-wave theory without anisotropy. Their stiffness is the geometric mean of three principal values that run from 470 to 720 meV Å². The higher magnons would be broadened by the electrons' spin flips. The model holds these small moments at a fixed size, so its magnons may be far off.", "The response is on a k-mesh of 432 points, with a smearing of 0.1 eV.", "A metal's distant couplings converge slowly. In our test on 142 metals of up to 16 atoms, by the force theorem, a k-mesh 1.5 times as fine, with the couplings faded out by 36 Å, changed the mean-field temperature by a median 1%. It changed those stiffnesses and magnon speeds that we would give as values by a median 3%, and one in ten by over 14%, and it reversed the order's stability against small turns in 9 of the metals.", "The remaining notes are on the crystal's structure and ground state.", "The magnetic order is undecided, since the lowest states are too close to rank with confidence. DFT often gives a metal weak moments that the real one lacks, so this one's may not be real."]}, "run_times": {"this_property": ["r²SCAN single point (12 atoms, 80 k-points, spin-polarised, light settings): 38 s on 4 vCPUs (AMD EPYC).", "r²SCAN single point with exchange couplings (12 atoms, 432 k-points, spin-polarised): 5.4 min on 16 vCPUs (Intel Xeon).", "UppASD, classical Heisenberg Monte Carlo temperature scan with the model's ground state and spin waves (8 spins and 9,904 couplings per cell, supercells of some thousands of spins): 7.9 min on 4 vCPUs (AMD EPYC).", "Together these used 2.0 vCPU-hours."]}}